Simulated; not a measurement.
{"formula": "K2MgH4", "space_group": "I4/mmm", "property": "relaxed structure and formation energy", "method": {"name": "r²SCAN", "program": "dft", "known_error": "On compounds other than oxides and halides in our tests, it missed measured formation enthalpies by 0.06 eV per atom and volumes by 1.6% on average. Its competing phases and elements may have used any of our builds. Put on one zero, their energies agreed within 0.13 meV per atom in nine of ten, but about one magnetic run in fifty ended in another state."}, "notes": ["A learned potential took the relaxation's first steps, and DFT finished it. No distortion of lower symmetry was looked for, except any that an order of spins or orbitals brings, so the crystal may be unstable against one.", "The hull is built from a list of measured and predicted phases of these elements, in the same method. Most of those were relaxed by a learned potential and then loosely by DFT, which in a few left the potential's cell as it was.", "The formation energy leaves out zero-point energy, which matters with so much hydrogen.", "A label such as H1 counts that element's sites, in the structure's order.", "The formation energy is relative to bcc K, hcp Mg and H₂ molecules.", "The gap in r²SCAN is typically 20 to 30% too narrow, by our tests."], "values": {"formation_energy_eV_per_atom": -0.352, "energy_above_hull_meV_per_atom": 0, "cohesive_energy_eV_per_atom": 2.17, "band_gap_eV": 4.03, "gap_is_direct": false, "least_direct_gap_eV": 4.38, "density_g_per_cm3": 1.63, "volume_Å3_per_atom": 15.53, "magnetic_order": "none", "dimensions_of_bonding": 3, "is_polar": false, "nearest_neighbours_Å": {"Mg–H": 2.0, "K–H": 2.8}, "neighbours": {"K": "9 H (4 at 2.80, 1 at 2.81 and 4 at 2.83 Å)", "Mg": "6 H at 2.00 Å [MgH₆ octahedron]", "H1": "2 Mg at 2.00 Å (180° apart) and 4 K at 2.80 Å", "H2": "1 Mg at 2.00 Å and 5 K (1 at 2.81 and 4 at 2.83 Å)"}, "shortest_distances_of_other_pairs_Å": {"K–Mg": 3.44, "K–K": 3.9}, "lowest_mixture_of_other_formulas": [{"formula": "K3Mg2H7", "space_group": "I4/mmm", "share_of_atoms": 0.857, "formation_energy_eV_per_atom": -0.355, "structure_is_from": "Alexandria"}, {"formula": "KH", "space_group": "Fm-3m", "share_of_atoms": 0.143, "formation_energy_eV_per_atom": -0.292, "structure_is_from": "the Materials Project"}], "energy_above_that_mixture_meV_per_atom": -6}, "measured": ["Measured at an unlisted temperature: a = 4.036 Å and c = 13.592 Å (Journal of Alloys and Compounds 325, 13, 2001; COD 1525678). That crystal had deuterium in place of hydrogen. The relaxed volume is 1.8% smaller. In the measured cell, the relaxed fractional coordinates put every atom within 0.07 Å of its measured place.", "Measured: volume 15.82 Å³/atom (diffraction)."], "structure": {"cell": {"a": 4.009, "c": 13.529}, "sites": [["K", "4e", 0, 0, 0.3558], ["Mg", "2a", 0, 0, 0], ["H", "4c", 0, 0.5, 0], ["H", "4e", 0, 0, 0.1479]], "relaxed_in": "r²SCAN", "before_relaxation": {"source": "a measured one, of the deuterated compound, from the Crystallography Open Database", "space_group": "I4/mmm", "cell": {"a": 4.036, "c": 13.592}, "sites": [["K", "4e", 0, 0, 0.3513], ["Mg", "2a", 0, 0, 0], ["H", "4c", 0, 0.5, 0], ["H", "4e", 0, 0, 0.1472]]}}, "notes_on_the_results": {"notes": ["Through its 6 H, Mg shares corners with 4 Mg (Mg–H–Mg 180°). That count leaves out K.", "Learned potentials relaxed some other structures of this formula and put them higher, and DFT didn't calculate them. The nearest are in space groups Pnma and Cmcm, and are estimated to lie about 60 and 140 meV per atom higher.", "The relaxed crystal is itself among the listed phases, one from the Materials Project, and the Materials Project or the COD lists a sample in its space group.", "No moments survive from a start with parallel spins.", "The band gap is indirect, from Γ to a point near k = (0.29, 0.29, 0). The least direct gap lies at a point near k = (0.5, 0, 0). Here k is in the reciprocal axes of the conventional cell."]}, "run_times": {"relaxation_and_ground_state": ["r²SCAN single point, 2 runs (7 atoms): 3 s (400 k-points) and 4 s (100 k-points, spin-polarised) on 4 vCPUs (AMD EPYC).", "r²SCAN relaxation (7 atoms, 100 k-points, 5 steps): 4 s on 4 vCPUs (AMD EPYC).", "r²SCAN single point with band energies, 3 runs (7 atoms, 100 k-points): from 5 s (bands at 31 k-points) to 7 s (bands at 61 k-points) on 4 vCPUs (AMD EPYC), summing to 17 s.", "Together these used 1.9 vCPU-minutes."]}}